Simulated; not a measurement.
{"formula": "Sr4PdGa3", "space_group": "Pmm2", "property": "orbital make-up of the electronic states", "method": {"name": "r²SCAN, with Löwdin's projections of the states", "program": "our DFT code", "known_error": "In our tests on 61 crystals, our DFT code and VASP agreed within 0.05 eV on a centre and 1 point on a share nine times in ten, but another choice of orbitals often changes a share by 10 to 60% of itself, and typically moves a centre by 0.1 eV, or by 0.3 for an early metal's d and 0.7 for a metal's p."}, "notes": ["Our DFT code projects the states on free atoms' orbitals, made orthogonal by Löwdin's method, and our own script averages over energy, so counts and shares are approximate.", "A shell's centre is the mean energy of the middle 80% of its filled states, over all its element's atoms, and its marks are the means around their 10% and 90% points. Its count includes its share of the bonds, so a formally empty shell has one too.", "Energies are from the Fermi level, and states are counted down to −12 eV, or −17 for Ga 4s and Ga 4p. A shell may have gaps between its marks, so its centre is a mean and needn't be a level. Weight in a distant band can pull a mark far out, and the centre too.", "Densities of states are of both spins, and are converged to about 5%, except beside narrow peaks and in dips. Those at the Fermi level are averaged over about 0.1 eV, so beside a steep edge they take in its tail.", "The rest of the states lies in shells that aren't named, such as most elements' outer s, or in no orbital, as between the atoms. Most metals' empty p shells aren't projected on, so their neighbours' counts and shares take in part of that weight.", "The empty d shell of Sr is projected on for the shares, and not for the counts.", "The d shell of Sr is wide enough to take in part of the neighbours' states, so its weight at the Fermi level can be too high."], "values": {"filled_shells": {"Pd 4d": {"electrons_per_atom": 9.5, "centre_eV": -3.05, "lower_mark_eV": -3.5, "upper_mark_eV": -2.3}, "Ga 4s": {"electrons_per_atom": 1.4, "centre_eV": -5.96, "lower_mark_eV": -7.6, "upper_mark_eV": -2.5}, "Ga 4p": {"electrons_per_atom": 2.9, "centre_eV": -1.5, "lower_mark_eV": -4.3, "upper_mark_eV": -0.2}}, "states_at_the_fermi_level_per_eV_per_atom": 0.61, "mean_states_per_eV_per_atom_in_ranges_from_the_fermi_level": {"−1.5 to 0 eV": 0.6, "−0.3 to 0 eV": 0.69, "0 to 0.3 eV": 0.61, "0 to 1.5 eV": 0.7}, "shares_at_the_fermi_level_percent": {"Ga 4p": 47, "Sr 4d": 39, "Pd 4d": 3, "Ga 4s": 1, "the rest": 9}, "states_at_the_fermi_level_per_eV_per_atom_of_its_element": {"Sr 4d": 0.47, "Pd 4d": 0.16, "Ga 4s": 0.022, "Ga 4p": 0.76}}, "structure": {"cell": {"a": 4.441, "b": 4.761, "c": 11.481}, "sites": [["Sr", "1a", 0, 0, 0], ["Sr", "1b", 0, 0.5, 0.4927], ["Sr", "1c", 0.5, 0, 0.7133], ["Sr", "1d", 0.5, 0.5, 0.2105], ["Pd", "1a", 0, 0, 0.2996], ["Ga", "1b", 0, 0.5, 0.7953], ["Ga", "1c", 0.5, 0, 0.4044], ["Ga", "1d", 0.5, 0.5, 0.9154]], "relaxed_in": "r²SCAN", "starting_structure": "a calculated one from the Alexandria database"}, "ground_state": {"method": "r²SCAN", "program": "our DFT code", "energy_above_hull_meV_per_atom": 21, "magnetic_order": "none"}, "notes_on_the_results": {"notes": ["Within 1.5 eV of the Fermi level the density of states, per eV and atom and averaged over about 0.1 eV, is highest (0.89) at +1.20 eV. Within 1.5 eV of the Fermi level it is lowest (0.44) at −1.00 eV."]}, "run_times": {"this_property": ["Our DFT code, r²SCAN single point with density of states, 2 runs (8 atoms, 192 k-points, 1,260-point k-mesh for the density of states): 45 to 46 s each on 16 vCPUs (AMD EPYC).", "Of these, the runs added for the analysis of the shells (methods run: r²SCAN) used 12 vCPU-minutes.", "Of these, the runs added for the analysis of the Fermi level (methods run: r²SCAN) used 12 vCPU-minutes.", "A calculation may also rest on runs that weren't added for it."]}}